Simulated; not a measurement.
{"formula": "Mg2Ir5PtB2", "space_group": "P4/mbm", "property": "electric field gradients and quadrupole couplings", "method": {"name": "r²SCAN", "program": "dft", "known_error": "These runs use's own PAW data, which differ from the ground state's."}, "notes": ["The gradients are for atoms at rest. Vzz is the tensor's principal value of largest size. A coupling is the size of eQVzz/h, for the isotope's tabulated quadrupole moment Q (Stone, IAEA, INDC(NDS)-0833, 2021). A site's number counts its element's sites in the structure's order.", "Spin–orbit coupling is left out, which can move the gradients at and beside Ir and Pt. In our tests it moved some heavy elements' by next to nothing, and Bi's in Bi₂Se₃ by over half.", "We haven't compared a gradient at Pt with measurement, so the known error doesn't cover it."], "caution": "Some of these results are doubtful; see the notes after them.", "structure": {"cell": {"a": 9.584, "c": 2.917}, "sites": [["Mg", "4g", 0.1776, 0.6776, 0], ["Ir", "2c", 0, 0.5, 0.5], ["Ir", "8j", 0.0721, 0.223, 0.5], ["Pt", "2a", 0, 0, 0], ["B", "4g", 0.3772, 0.8772, 0]], "relaxed_in": "r²SCAN", "starting_structure": "a calculated one from the Alexandria database"}, "values": {"sites": {"Mg": {"Vzz_1e21_V_per_m2": -0.26, "asymmetry": 0.76, "isotope": "25Mg", "quadrupole_coupling_size_MHz": 1.27, "highest_NQR_line_MHz": 0.351}, "Ir1": {"Vzz_1e21_V_per_m2": -8.62, "asymmetry": 0.72, "Vzz_axis": "at right angles to c", "isotope": "191Ir", "quadrupole_coupling_size_MHz": 170, "highest_NQR_line_MHz": 92.2}, "Ir2": {"Vzz_1e21_V_per_m2": 11.5, "asymmetry": 0.31, "Vzz_axis": "at right angles to c", "isotope": "191Ir", "quadrupole_coupling_size_MHz": 227, "highest_NQR_line_MHz": 115}, "Pt": {"Vzz_1e21_V_per_m2": 15.3, "asymmetry": 0.0}, "B": {"Vzz_1e21_V_per_m2": 0.46, "asymmetry": 0.21, "isotope": "11B", "quadrupole_coupling_size_MHz": 0.448, "highest_NQR_line_MHz": 0.226}}}, "ground_state": {"method": "r²SCAN", "program": "dft", "energy_above_hull_meV_per_atom": 66, "magnetic_order": "none"}, "notes_on_the_results": {"notes": ["By Löwdin's projections in the DFT code, Ir1's d orbitals hold 8.02 electrons, and dxy + dx²−y² − (dxz + dyz)/2 − dz² is +0.35, with z along the axis of Vzz; Ir2's d orbitals hold 8.08 electrons, and dxy + dx²−y² − (dxz + dyz)/2 − dz² is −0.40, with z along the axis of Vzz. These counts move charge from anions to cations, so they compare only between sites with like neighbours, and to about 0.03 electron. A positive imbalance makes Vzz more positive, but uneven p orbitals, which aren't counted, often outweigh it.", "The gradient at Pt is what is left of large parts that cancel.", "The gradient at Ir1 and Ir2 is less sure than the known error says.", "At Mg, Pt and B, a coarser mesh of k-points may change the gradient by up to a quarter, or by 0.04 × 10²¹ V/m² where it is small."]}, "run_times": {"this_property": ["r²SCAN single point with electric field gradients (20 atoms, 700 k-points): 69 s on 4 vCPUs (Intel Xeon).", "r²SCAN single point with electric field gradients on a coarser k-mesh as a check (20 atoms, 324 k-points): 77 s on 4 vCPUs (Intel Xeon).", "r²SCAN single point (20 atoms, 324 k-points): 19 s on 16 vCPUs (Intel Xeon).", "Together these used 15 vCPU-minutes."]}}